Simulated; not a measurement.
{"material": "amorphous P₁₀Te₉₀", "nominal_atomic_percent": {"P": 10.0, "Te": 90.0}, "how_its_cells_were_made": "A learned potential (a NEP) cooled 6 melts of about 100 atoms (starting temperature 1200 K) at 0.7 to 2.1 K/ps, under 0.3 GPa, and another, PET-MAD, annealed them. VASP, in r²SCAN+rVV10 without spin, then relaxed each glass's atoms and volume at 0 K. The melts were cooled under a load, which was chosen to bring six trial glasses near their measured densities. So fast a quench leaves more disorder than a real glass has, and the composition may really crystallise or unmix.", "cell": "Number 2 of 6. One cell's values scatter about the glass's.", "atoms_in_the_cell": {"P": 10, "Te": 90}, "structure": {"method": "A learned potential's quench, last relaxed in r²SCAN+rVV10 by our DFT code.", "cubic_cell_side_angstrom": 15.177, "positions_angstrom": {"P": [[12.01, 0.44, 4.33], [14.6, 9.45, 7.82], [11.84, 11.54, 6.88], [4.5, 14.32, 7.43], [3.94, 12.33, 8.29], [7.78, 11.9, 11.72], [5.71, 0.1, 9.06], [5.03, 12.74, 10.17], [9.84, 12.68, 11.54], [6.99, 11.85, 9.62]], "Te": [[6.83, 8.63, 3.56], [6.8, 6.51, 9.08], [7.4, 5.49, 5.29], [10.84, 9.28, 3.39], [6.79, 13.66, 4.08], [13.97, 4.49, 0.48], [1.3, 11.28, 10.5], [6.65, 14.53, 12.96], [0.32, 15.14, 11.52], [14.83, 1.87, 13.49], [12.33, 7.69, 9.51], [8.83, 7.81, 0.04], [11.92, 7.59, 12.76], [10.55, 11.41, 13.68], [13.06, 9.63, 5.76], [2.58, 2.4, 8.71], [5.2, 5.01, 15.05], [4.21, 12.61, 1.04], [13.64, 6.07, 3.82], [1.3, 10.48, 0.69], [8.01, 6.38, 2.39], [1.79, 10.09, 4.44], [3.88, 1.63, 15.14], [8.63, 2.86, 4.77], [8.55, 9.09, 6.88], [8.94, 2.22, 15.14], [13.04, 3.32, 9.99], [13.96, 5.94, 6.67], [10.28, 12.09, 4.96], [9.37, 15.01, 12.46], [13.08, 10.15, 12.78], [9.97, 6.81, 5.96], [12.5, 2.8, 5.4], [6.34, 11.11, 15.12], [12.08, 10.73, 1.45], [3.14, 2.01, 11.45], [11.41, 6.58, 0.2], [3.42, 14.27, 14.15], [11.19, 4.64, 3.64], [3.73, 6.12, 12.31], [7.97, 15.13, 1.73], [13.94, 14.52, 5.47], [4.67, 4.13, 4.27], [1.2, 2.6, 5.69], [5.37, 10.71, 6.92], [10.36, 2.91, 7.15], [2.84, 7.41, 9.85], [8.29, 9.44, 11.84], [3.24, 4.81, 1.94], [10.2, 5.99, 9.39], [7.65, 6.05, 13.21], [1.14, 1.13, 1.51], [4.34, 11.12, 11.99], [10.92, 13.28, 2.14], [7.81, 13.97, 8.56], [2.19, 14.9, 8.27], [10.25, 10.44, 8.59], [14.75, 12.74, 15.09], [1.73, 8.97, 6.95], [2.73, 7.48, 3.23], [12.33, 2.68, 12.63], [14.4, 5.72, 10.05], [1.64, 4.11, 12.52], [5.65, 8.87, 10.79], [1.44, 5.31, 6.16], [10.07, 14.94, 5.77], [4.38, 11.63, 4.55], [13.1, 13.79, 11.4], [4.38, 8.74, 1.41], [14.77, 12.85, 2.67], [8.19, 2.74, 9.84], [1.98, 14.29, 3.15], [0.01, 3.39, 3.03], [8.0, 10.78, 2.17], [6.53, 2.26, 2.58], [4.36, 6.17, 7.82], [0.46, 8.96, 11.69], [5.16, 0.73, 4.51], [6.3, 2.09, 13.53], [14.51, 8.49, 1.05], [6.17, 4.39, 10.87], [14.4, 11.78, 8.68], [10.01, 5.04, 12.06], [6.71, 1.96, 7.61], [11.76, 15.02, 9.23], [11.64, 14.21, 14.7], [0.74, 6.34, 14.89], [11.69, 1.68, 0.6], [2.79, 8.76, 14.18], [13.89, 0.88, 7.82]]}}, "density": {"method": "The volume that VASP's r²SCAN+rVV10 gave after the learned potential's quench.", "known_error": "It was about 4% under the measured density in 32 chalcogenide glasses and films.", "g_per_cm3": 5.6}, "thermal_conductivity": {"method": "Calculated by the harmonic theory of Allen and Feldman, in r²SCAN+rVV10 without spin, by our plane-wave PAW DFT code. That relaxed the cell's atoms again at its volume, to 0.003 eV/Å, and found its force constants by perturbation theory, at 300 eV and Γ. They were interpolated to 4×4×4 wavevectors. The long-ranged forces of the Born charges are left out in this cell, where the filled and empty levels at that k-point, which may be a defect's, lie within 0.5 eV, and the levels there are smeared by 0.05 eV. A mode's diffusivity sums its couplings to the others by the heat flux, and we gave that sum's delta function a Gaussian's standard deviation of 0.26 meV, which is four spacings of the lower half of the modes. The modes have Bose–Einstein statistics, and the structure is frozen at every temperature. Anharmonicity, the long free paths of sound waves, any electrons' heat and a film's interfaces are left out.", "known_error": "It usually reads low, and it failed its check on changes. For about 35 chalcogenide glasses and films at room temperature, it gave a median of about 0.75 of the measured value, and 0.6 to 1.15 for eight in ten. Most bulk selenides read about 0.7, as did Ge₂Sb₂Te₅, the best-measured film, while one laboratory's films and two Te-rich glasses mostly read high. It followed the changes among bulk Ge–Ga–Se glasses, but among like tellurides it did worse than assuming none. Other temperatures are unchecked, and many such glasses soften or crystallise below 600 K.", "at_300_k_w_per_m_k": 0.138, "along_x_y_and_z_at_300_k_w_per_m_k": [0.137, 0.135, 0.141], "by_temperature_w_per_m_k": {"100 K": 0.131, "150 K": 0.135, "200 K": 0.136, "250 K": 0.137, "300 K": 0.138, "400 K": 0.138, "500 K": 0.138, "600 K": 0.138}}, "notes_on_the_results": {"remarks": ["2 of the 6 melts showed Bragg peaks at first, and ended amorphous only when cooled again, faster."]}, "run_times": ["r²SCAN+rVV10 relaxation, perturbation theory and Allen–Feldman sums in our DFT code (100 atoms): 2,855 s on 16 vCPUs (AMD EPYC)."]}